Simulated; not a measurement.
{"formula": "CaRu2Ga2B", "space_group": "P4/mmm", "property": "relaxed structure and formation energy", "method": {"name": "r²SCAN", "program": "dft", "known_error": "On alloys and other crystals with few anions or none in our tests, it missed measured formation enthalpies by 0.05 eV per atom and volumes by 1.5% on average. Its competing phases and elements may have used one too. Put on one zero, their energies agreed within 0.13 meV per atom in nine of ten, but about one magnetic run in fifty ended in another state."}, "notes": ["A learned potential took the relaxation's first steps, and DFT finished it. No distortion of lower symmetry was looked for, except any that an order of spins or orbitals brings, so the crystal may be unstable against one.", "The hull is built from a list of measured and predicted phases of these elements, in the same method. Most of those were relaxed by a learned potential and then loosely by DFT, which in a few left the potential's cell as it was.", "In our tests the cohesive energies of 22 transition metals missed by 0.4 eV per atom on average, and a compound carries its elements' errors in proportion.", "The states at the Fermi level are averaged over about 0.1 eV.", "Our list of phases has no other structure of this formula, so none was compared."], "values": {"formation_energy_eV_per_atom": -0.538, "energy_above_hull_meV_per_atom": 0, "cohesive_energy_eV_per_atom": 4.96, "band_gap_eV": 0.0, "states_at_fermi_level_per_eV_per_atom": 0.34, "unenhanced_sommerfeld_coefficient_mJ_per_K2_per_mol_of_atoms": 0.8, "density_g_per_cm3": 6.84, "volume_Å3_per_atom": 15.88, "magnetic_order": "none", "dimensions_of_bonding": 3, "is_polar": false, "nearest_neighbours_Å": {"Ru–B": 2.08, "Ru–Ga": 2.55, "Ca–B": 2.74}, "neighbours": {"Ca": "2 B at 2.74 Å (180° apart), 8 Ga at 3.21 Å and 8 Ru at 3.44 Å", "Ru": "2 B at 2.08 Å (180° apart), 4 Ga at 2.55 Å, 4 Ru at 2.95 Å and 4 Ca at 3.44 Å", "Ga": "4 Ru at 2.55 Å, 1 Ga at 2.55 Å and 4 Ca at 3.21 Å [1 more Ga at 2.93 Å]", "B": "4 Ru at 2.08 Å and 2 Ca at 2.74 Å [BRu₄Ca₂ octahedron]"}, "lowest_mixture_of_other_formulas": [{"formula": "CaRuGa2", "space_group": "Pnma", "share_of_atoms": 0.367, "formation_energy_eV_per_atom": -0.491, "structure_is_by_analogy": true}, {"formula": "Ca2Ru7B8", "space_group": "P4_2/m", "share_of_atoms": 0.354, "formation_energy_eV_per_atom": -0.455, "structure_is_by_analogy": true}, {"formula": "Ca2Ru5Ga9", "space_group": "I4/mmm", "share_of_atoms": 0.267, "formation_energy_eV_per_atom": -0.472, "structure_is_by_analogy": true}, {"formula": "Ru", "share_of_atoms": 0.013}], "energy_above_that_mixture_meV_per_atom": -71}, "structure": {"cell": {"a": 4.169, "c": 5.482}, "sites": [["Ca", "1a", 0, 0, 0], ["Ru", "2e", 0, 0.5, 0.5], ["Ga", "2h", 0.5, 0.5, 0.2327], ["B", "1b", 0, 0, 0.5]], "relaxed_in": "r²SCAN", "before_relaxation": {"source": "a calculated one, made by putting other elements into a structure from the Materials Project or the Crystallography Open Database and relaxing it with the learned potential PET-OMat", "space_group": "P4/mmm", "cell": {"a": 4.199, "c": 5.544}, "sites": [["Ca", "1a", 0, 0, 0], ["Ru", "2e", 0, 0.5, 0.5], ["Ga", "2h", 0.5, 0.5, 0.2325], ["B", "1b", 0, 0, 0.5]]}}, "notes_on_the_results": {"notes": ["The formation energy is relative to fcc Ca, hcp Ru, α-Ga and α-rhombohedral B.", "The relaxed crystal is itself among the listed phases, one from OQMD.", "No lower state came from starting with parallel or opposed spins."]}, "run_times": {"relaxation_and_ground_state": ["The learned potential PET-MAD, first guess at the structure, which DFT may not use (6 atoms): 13 s on 4 vCPUs (AMD EPYC).", "r²SCAN single point, 13 runs: from 7 s (6 atoms, 96 k-points, spin-polarised) to 24 s (12 atoms, 180 k-points, spin-polarised, light settings) on 4 vCPUs (AMD EPYC), summing to 2.8 min.", "r²SCAN relaxation (6 atoms, 392 k-points, 5 steps): 14 s on 4 vCPUs (AMD EPYC).", "r²SCAN single point with band energies (6 atoms, 490 k-points, bands at 205 k-points): 15 s on 4 vCPUs (AMD EPYC).", "Together these used 14 vCPU-minutes."]}}